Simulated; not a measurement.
{"formula": "SrEuAg2Sb2", "space_group": "P-3m1", "property": "Bader charges", "method": {"name": "r²SCAN+rVV10, with Bader's analysis of the density", "program": "our DFT code", "known_error": "In our tests on over 100 crystals, our DFT code's and VASP's mean charges of an element differed by 0.01 e in the median, and by about 0.3 e at most, in perchlorates, where our DFT code's match a calculation with all the electrons."}, "notes": ["A Bader charge is not an oxidation state: in a salt it's usually smaller, and in an alloy it also counts how the atoms share the space.", "Our own script averages the atoms' charges, and gives any maximum of the density on a bond between two like atoms of a non-metal or metalloid to those atoms.", "Electrons between the atoms, as in an electride, count as an atom's unless the density has a maximum there.", "The values leave out spin–orbit coupling.", "The remaining notes are on the crystal's structure and ground state.", "r²SCAN can make the volume of a compound of divalent Eu 5% too small."], "caution": "The crystal's structure or ground state is in some doubt; see the notes after the results.", "structure": {"cell": {"a": 4.751, "c": 8.368}, "sites": [["Sr", "1a", 0, 0, 0], ["Eu", "1b", 0, 0, 0.5], ["Ag", "2d", "1/3", "2/3", 0.2623], ["Sb", "2d", "1/3", "2/3", 0.7437]], "relaxed_in": "r²SCAN+rVV10", "starting_structure": "a calculated one from the Open Quantum Materials Database"}, "values": {"mean_charges_e": {"Sr": 1.43, "Eu": 1.35, "Ag": -0.38, "Sb": -1.01}, "mean_basin_volumes_Å3": {"Sr": 20.2, "Eu": 21.2, "Ag": 24.8, "Sb": 36.3}}, "ground_state": {"method": "r²SCAN+rVV10", "program": "our DFT code", "energy_above_hull_meV_per_atom": 2, "magnetic_order": "antiferromagnetic", "kind_of_order_is_decided_in_this_method": false}, "notes_on_the_results": {"notes": ["The remaining notes are on the crystal's structure and ground state.", "The magnetic order is undecided, since the lowest states are too close to rank with confidence.", "r²SCAN puts europium's filled 4f states too high, which often closes a gap. In that functional the crystal's electrons nearly fill whole bands, so the real one may well be a semiconductor.", "Spin–orbit coupling takes the ground state's density of states at the Fermi level from 0.09 to 0.22 per eV per atom.", "r²SCAN+rVV10 can choose the wrong magnetic order in a metal."]}, "run_times": {"this_property": ["Our DFT code, r²SCAN+rVV10 single point with Bader charges (12 atoms, 324 k-points, spin-polarised): 24 s on 16 vCPUs (Intel Xeon)."]}}